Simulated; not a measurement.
{"formula": "KSmGeSe4", "space_group": "P2_1", "property": "refractive index and optical absorption", "method": {"name": "r²SCAN+rVV10 by independent particles, moved to HSE06's gap, without excitons, local fields, phonons or spin–orbit coupling", "program": "our DFT code"}, "notes": ["The 4f electrons of Sm are held in the core, so every transition from or to them is missing, and the real crystal can absorb light below these onsets.", "The onsets share the error of HSE06's gap. In our tests on six semiconductors with 4f electrons in the core, HSE06's gap was narrower than the measured one, mostly an edge of absorption, by 0.35 eV on average and by up to 0.6.", "Coordinates of k are in the reciprocal axes of the conventional cell.", "The remaining notes are on the crystal's structure and ground state.", "Sm is calculated as trivalent, with its 4f electrons held in the core, so their moment and levels are left out. Its PAW file is pslibrary's, regenerated with an added f projector that was set by agreement with VASP.", "Sm's empty 4f level may really lie below the conduction band, and narrow the gap.", "The gap in r²SCAN+rVV10 is usually too narrow, unless a real 4f level lies inside it."], "values": {"refractive_index_at_long_wavelengths": 2.4, "electronic_permittivity": 5.77, "refractive_index_at_589_nm": 2.58, "refractive_index_at_589_nm_by_polarisation": {"perpendicular to the ab plane": 2.46, "along b": 2.61, "along a": 2.65}, "birefringence_at_long_wavelengths": 0.132, "birefringence_at_589_nm": 0.186, "abbe_number": null, "onset_of_direct_absorption_at_1_per_μm_eV": 2.74, "onset_above_band_gap_eV": 0.19, "onset_of_direct_absorption_at_10_per_μm_eV": 3.3, "direct_absorption_at_589_nm_per_μm": 0, "efficiency_of_an_ideal_solar_cell_0.5_μm_thick_by_direct_absorption_percent": 8.5}, "structure": {"cell": {"a": 6.784, "b": 6.999, "c": 8.839, "beta": 107.94}, "sites": [["K", "2a", 0.249, 0, 0.4393], ["Sm", "2a", 0.2693, 0.0051, 0.9466], ["Ge", "2a", 0.2804, 0.472, 0.1801], ["Se", "2a", 0.0696, 0.4095, 0.9189], ["Se", "2a", 0.08, 0.4677, 0.3505], ["Se", "2a", 0.4651, 0.7302, 0.7702], ["Se", "2a", 0.4897, 0.7469, 0.2144]], "relaxed_in": "r²SCAN+rVV10", "starting_structure": "a measured one from the Crystallography Open Database"}, "ground_state": {"method": "r²SCAN+rVV10", "program": "our DFT code", "energy_above_hull_meV_per_atom": 0, "magnetic_order_without_4f_moments": "none"}, "notes_on_the_results": {"notes": ["Every transition is moved up by 0.53 eV, which makes the least direct gap 2.58 eV, as in HSE06. The band gap in HSE06 is 2.54 eV, and without phonons nothing is absorbed between the two.", "The transition across r²SCAN+rVV10's least direct gap, at a point near k = (0.04, 0, −0.18), is weak: its Kane energy 2|p|²/m is 0.16 eV, as a mean over polarisations. The first transition at that point whose mean Kane energy is 1 eV or more lies 0.53 eV higher.", "Some polarisation reaches 1 per μm at 2.64 eV, and at 2.88 eV all of them do, a spread of 0.24 eV. The first polarisation lies nearly perpendicular to the bc plane and the last perpendicular to the ab plane, 78° apart.", "Up to 10 eV, the mean ε₂, smoothed, has a peak of 11 at 6.5 eV.", "The mean index rises by 0.1855 from 656 to 486 nm, for an Abbe number of 8.5, which doesn't count, since the crystal absorbs at or near those wavelengths.", "Sunlight (AM1.5G) offers 5.7 mA/cm² above the band gap of 2.54 eV, of which a film 500 nm thick on a mirror, with no reflection at its front, absorbs 4.1. With only the radiative loss of a perfect absorber with that gap, a film's efficiency would be 8.5%."], "on_the_method": {"known_error": "We have no test with 4f electrons held in the core, and in our tests on 54 other crystals with direct gaps over 1.2 eV, it missed the refractive index measured below the gap by 3% on average."}}, "run_times": {"this_property": ["Our DFT code, HSE06 single point with band energies (14 atoms, 24 k-points, bands at 8 k-points): 5.8 min on 16 vCPUs (AMD EPYC).", "Our DFT code, r²SCAN+rVV10 single point with independent-particle optics, 2 runs (14 atoms, 48 k-points): 89 s (1 k-point for the optics, 36 empty bands) and 22 min (81 empty bands) on 4 vCPUs (AMD EPYC).", "Together these used 3.1 vCPU-hours."]}}